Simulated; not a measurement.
{"formula": "C2H7MnO8P", "space_group": "P2_1/c", "property": "Bader charges", "method": {"name": "r²SCAN+U+rVV10 (U = 1.7 eV on Mn), with Bader's analysis of the density", "program": "our DFT code", "known_error": "In our tests on over 100 crystals, our DFT code's and VASP's mean charges of an element differed by 0.01 e in the median, and by about 0.3 e at most, in perchlorates, where our DFT code's match a calculation with all the electrons."}, "notes": ["Sites are numbered by element in the order of the structure's list, and are given only where an element's atoms differ by 0.05 e or more.", "A Bader charge is not an oxidation state: in a salt it's usually smaller, and in an alloy it also counts how the atoms share the space.", "Our own script averages the atoms' charges, and gives any maximum of the density on a bond between two like atoms of a non-metal or metalloid to those atoms.", "The remaining notes are on the crystal's structure and ground state.", "In our tests on oxides, the gap in r²SCAN with a U missed measured ones by 0.5 eV on average, and was about as often too wide as too narrow.", "r²SCAN+U+rVV10 can choose the wrong magnetic order, or give one to a crystal that really has none."], "caution": "The crystal's structure or ground state is in some doubt; see the notes after the results.", "structure": {"cell": {"a": 5.742, "b": 15.526, "c": 7.801, "beta": 108.91}, "sites": [["Mn", "4e", 0.237, 0.1347, 0.4855], ["H", "4e", 0.0256, 0.7256, 0.7605], ["H", "4e", 0.0472, 0.5714, 0.8225], ["H", "4e", 0.2199, 0.6301, 0.9748], ["H", "4e", 0.2195, 0.6936, 0.5007], ["H", "4e", 0.2742, 0.0708, 0.9955], ["H", "4e", 0.4596, 0.5213, 0.1512], ["H", "4e", 0.445, 0.5531, 0.7108], ["C", "4e", 0.1394, 0.5731, 0.3596], ["C", "4e", 0.2086, 0.6677, 0.3677], ["P", "4e", 0.4876, 0.1792, 0.1641], ["O", "4e", 0.0201, 0.0446, 0.2811], ["O", "4e", 0.0342, 0.7138, 0.2242], ["O", "4e", 0.0567, 0.6282, 0.8808], ["O", "4e", 0.258, 0.5284, 0.4933], ["O", "4e", 0.2869, 0.1363, 0.0005], ["O", "4e", 0.4351, 0.2264, 0.666], ["O", "4e", 0.4576, 0.0415, 0.6626], ["O", "4e", 0.4889, 0.6327, 0.1585]], "relaxed_in": "r²SCAN+U+rVV10 (U = 1.7 eV on Mn)", "starting_structure": "a measured one from the Crystallography Open Database"}, "values": {"mean_charges_e": {"Mn": 1.62, "H": 0.57, "C": 0.83, "P": 3.64, "O": -1.36}, "charges_of_unlike_sites_e": {"H1": 0.66, "H2": 0.64, "H3": 0.64, "H4": 0.11, "H5": 0.67, "H6": 0.64, "H7": 0.65, "C1": 1.75, "C2": -0.1, "O1": -1.29, "O2": -1.21, "O3": -1.27, "O4": -1.27, "O5": -1.48, "O6": -1.54, "O7": -1.29, "O8": -1.55}, "mean_basin_volumes_Å3": {"Mn": 10.1, "H": 2.2, "C": 6.3, "P": 3.5, "O": 15.4}}, "ground_state": {"method": "r²SCAN+U+rVV10", "program": "our DFT code", "energy_above_hull_meV_per_atom": 94, "magnetic_order": "antiferromagnetic", "kind_of_order_is_decided_in_this_method": false}, "notes_on_the_results": {"notes": ["The remaining notes are on the crystal's structure and ground state.", "The magnetic order is undecided, since the lowest states are too close to rank with confidence."]}, "run_times": {"this_property": ["Our DFT code, r²SCAN+U+rVV10 single point with Bader charges (76 atoms, 60 k-points, spin-polarised): 2.4 min on 16 vCPUs (AMD EPYC)."]}}